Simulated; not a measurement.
{"formula": "LiScO2", "space_group": "I4_1/amd", "property": "refractive index and optical absorption", "method": {"name": "r²SCAN by independent particles, moved to HSE06's gap, without excitons, local fields, phonons or spin–orbit coupling", "program": "dft", "known_error": "In our tests on 54 crystals with direct gaps over 1.2 eV, it missed the refractive index measured below the gap by 3% on average, while Abbe numbers were about a quarter too high, and absorption near the edge was often only half the measured."}, "notes": ["The remaining notes are on the crystal's structure and ground state.", "The gap in r²SCAN is typically 20 to 30% too narrow, by our tests."], "caution": "The crystal's structure or ground state is in some doubt; see the notes after the results.", "values": {"refractive_index_at_long_wavelengths": 1.9, "electronic_permittivity": 3.62, "refractive_index_at_589_nm": 1.93, "refractive_index_at_589_nm_by_polarisation": {"across c": 1.93, "along c": 1.94}, "birefringence_at_long_wavelengths": 0.008, "birefringence_at_589_nm": 0.007, "abbe_number": 43, "onset_of_direct_absorption_at_1_per_μm_eV": 6.39, "onset_above_band_gap_eV": 0.64, "onset_of_direct_absorption_at_10_per_μm_eV": 6.68, "direct_absorption_at_589_nm_per_μm": 0, "efficiency_of_an_ideal_solar_cell_0.5_μm_thick_by_direct_absorption_percent": 0.0}, "structure": {"origin_choice": 2, "cell": {"a": 4.18, "c": 9.277}, "sites": [["Li", "4a", 0, 0.75, 0.125], ["Sc", "4b", 0, 0.25, 0.375], ["O", "8e", 0, 0.25, 0.1461]], "relaxed_in": "r²SCAN", "starting_structure": "a calculated one from the Materials Project"}, "ground_state": {"method": "r²SCAN", "program": "dft", "energy_above_hull_meV_per_atom": 0, "magnetic_order": "none"}, "notes_on_the_results": {"notes": ["Every transition is moved up by 1.24 eV, which makes the least direct gap 5.78 eV, as in HSE06. The band gap in HSE06 is 5.75 eV, and without phonons nothing is absorbed between the two.", "The transition across r²SCAN's least direct gap, at Γ, is forbidden or nearly so: its Kane energy 2|p|²/m is under 0.01 eV. The first transition at that point whose mean Kane energy is 1 eV or more lies 0.77 eV higher.", "Direct absorption that is under 1 per μm, but can still matter in a thick piece, begins at the least direct gap of 5.78 eV.", "Some polarisation reaches 1 per μm at 6.35 eV, and at 6.45 eV all of them do, a spread of 0.10 eV. By axis, it is first reached at 6.45 eV across c and 6.35 eV along c.", "Up to 13 eV, the mean ε₂, smoothed, has peaks of 4.6 at 7.0 eV, 5.1 at 8.2 eV, 7.7 at 9.9 eV and 6.1 at 10.8 eV.", "The onsets share the error of HSE06's gap. In our tests on crystals other than halides to which it gave 4 to 6 eV, HSE06 missed 14 measured band gaps by 0.4 eV on average, nearly always too narrow, and 28 edges of absorption by as much, either way.", "The remaining notes are on the crystal's structure and ground state.", "Learned potentials relaxed some other structures of this formula and put them higher, and DFT didn't calculate them, so one may still be lower."]}, "run_times": {"this_property": ["HSE06 single point with band energies (8 atoms, 75 k-points, bands at 5 k-points): 7 s on 16 vCPUs (AMD EPYC).", "r²SCAN single point with independent-particle optics, 2 runs (8 atoms, 200 k-points): 4 s (1 k-point for the optics, 24 empty bands) and 51 s (31 empty bands) on 4 vCPUs (AMD EPYC).", "Together these used 5.5 vCPU-minutes."]}}